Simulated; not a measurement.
{"material": "amorphous Hf₅₉Zr₃₅Ba₆ oxide", "family": "amorphous high-κ oxides", "design": {"base": "Hf", "second": "Zr", "second_percent": 35, "third": "Ba", "third_percent": 6, "fourth": null, "fourth_percent": 0, "nitrogen": 0}, "nominal_atomic_percent": {"Ba": 2.04, "Hf": 20.07, "O": 65.99, "Zr": 11.9}, "method": "One cell of this glass, which learned potentials quenched from the melt and DFT then relaxed. One cell's values scatter about the glass's. Springs kept the hot anions from pairing. So fast a quench leaves more disorder than a real glass has, and the composition may really crystallise or unmix. VASP then calculated the cells in r²SCAN+rVV10 at one k-point, without spin. A cell counts as relaxed if no force is over 0.15 eV/Å. A learned potential proposes how the ions follow a strain or a field, and directions in which it slides are pinned. That can leave one cell's modulus a fifth too high. The moduli are Voigt's averages, an upper bound. Neighbours are counted within 1.32 times the cation's usual distance to its three nearest anions, and their means are over the cations. The mean bond length averages each kind of bond's median. The formation energy is from the elements' crystals and molecules, whose runs had their own cutoff and k-meshes, with no correction. The electrons' responses are plain r²SCAN's. The spectrum is of independent electrons on a finer mesh, with the empty bands raised by HSE06's shift. Tauc's line is fitted where α is 30,000 to 200,000 per cm, and no gap is given where it ends well below the cells' lowest transitions. The index is at 633 nm, from ε∞ in a finite field, with that spectrum's dispersion.", "check_against_measurements": {"summary": "Against measurements on dense films and bulk glasses of oxides and oxynitrides, this method's mean error, and its root-mean-square error in a change, were: density 1% low and 5% (45 cases); Young's modulus 18% low and 21% (29 cases); index 1% high and 3% (34 cases); dielectric constant κ 3% low and 37% (76 cases); Tauc gap 13% low and 23% (31 cases, and 1 with no value). Over amorphous materials of all sorts, they were 1% high and 2% for 50 bond lengths, and 1% high and 13% for 53 coordination numbers. No formation energy or thermal conductivity was compared.", "properties": {"density": {"bar": "met", "least_change_taken_as_resolved": "12%"}, "Young's modulus": {"bar": "missed, with an error in a change of 21% (23% among films), against a bar of 11% and 64% for predicting no change", "least_change_taken_as_resolved": "26%"}, "refractive index": {"bar": "missed, with an error in a change of 4.1% among films, against a bar of 3.5% and 19% for predicting no change", "least_change_taken_as_resolved": "7%"}, "dielectric constant κ": {"bar": "missed, with an error in a change of 37% (45% among films), against a bar of 15% and 90% for predicting no change", "least_change_taken_as_resolved": "57%"}, "Tauc gap": {"bar": "missed, with an error in a change of 23%, against a bar of 9% and 39% for predicting no change", "least_change_taken_as_resolved": "26%"}, "mean bond length": {"bar": "missed, with an error in a change of 2.7% among films, against a bar of 2% and 22% for predicting no change", "least_change_taken_as_resolved": "4%"}, "mean coordination number": {"bar": "missed, with an error in a change of 13% (15% among films), against a bar of 10% and 69% for predicting no change", "least_change_taken_as_resolved": "17%"}}}, "known_limit": "In the comparison with measurements, five of nine films with much La or Zr had a calculated κ of 1.6 to 1.8 times the measured one, though two of LaLuO₃ had a third too little. So a rise in κ that comes from adding either may not be real.", "atoms_in_the_cell": {"Ba": 2, "Hf": 20, "O": 66, "Zr": 12}, "density_g_per_cm3": 7.682, "youngs_modulus_gpa": 128.841, "mean_coordination": 6.588, "mean_bond_length_angstrom": 2.185, "formation_energy_ev_per_atom": -3.699, "static_dielectric_constant": 19.744, "refractive_index": 2.087, "tauc_gap_ev": 5.357, "bulk_modulus_gpa": 132.823, "shear_modulus_gpa": 48.135, "electronic_dielectric_constant": 4.227, "hse06_gap_between_levels_at_gamma_ev": 5.232, "failures": [], "structure_from_the_learned_potential": {"cubic_cell_side_angstrom": 10.926, "positions_angstrom": {"Ba": [[9.145, 4.473, 0.948], [7.097, 6.305, 7.944]], "Hf": [[5.292, 8.768, 10.01], [6.591, 1.57, 2.908], [3.966, 0.654, 0.106], [8.277, 10.444, 4.897], [3.983, 5.03, 5.477], [9.241, 0.427, 1.263], [6.363, 10.393, 7.445], [6.775, 2.708, 6.721], [1.709, 3.213, 6.97], [6.61, 4.771, 3.746], [0.971, 1.797, 9.796], [0.982, 4.858, 3.198], [5.585, 7.812, 4.903], [6.888, 1.915, 10.211], [3.946, 9.449, 2.58], [5.869, 6.844, 1.745], [9.058, 9.961, 8.929], [1.86, 7.839, 4.755], [10.879, 6.628, 7.834], [2.372, 6.708, 0.346]], "O": [[1.555, 6.785, 9.292], [5.0, 0.156, 3.504], [4.588, 6.762, 6.375], [3.048, 4.939, 7.374], [10.832, 10.849, 9.382], [5.058, 0.022, 9.351], [6.648, 9.361, 5.68], [0.735, 9.431, 5.262], [2.814, 10.9, 1.598], [8.048, 3.357, 9.657], [2.623, 2.723, 8.744], [0.641, 2.752, 5.263], [5.9, 4.159, 5.562], [3.886, 7.411, 1.538], [4.687, 9.044, 7.798], [8.52, 10.376, 7.067], [0.151, 2.155, 7.949], [9.432, 5.655, 8.905], [10.856, 3.484, 10.15], [8.62, 3.424, 6.559], [5.329, 1.598, 1.304], [3.323, 3.13, 5.635], [4.797, 0.647, 6.63], [0.317, 4.673, 7.312], [4.949, 2.786, 10.302], [7.826, 2.042, 1.17], [1.616, 7.092, 6.624], [6.892, 1.273, 5.186], [0.197, 7.163, 3.602], [0.049, 1.277, 0.666], [9.616, 9.453, 1.039], [7.206, 6.453, 5.163], [3.754, 8.692, 4.668], [2.559, 2.202, 0.466], [0.063, 0.065, 2.909], [9.7, 0.947, 5.115], [2.337, 5.72, 4.439], [6.998, 1.306, 8.183], [10.811, 3.046, 2.776], [7.738, 6.178, 2.696], [5.067, 2.912, 3.495], [4.986, 9.84, 0.747], [2.339, 0.95, 3.94], [3.44, 4.913, 0.114], [7.093, 9.098, 8.875], [1.011, 5.677, 1.441], [5.857, 8.431, 2.996], [2.025, 8.857, 2.939], [1.054, 8.34, 0.62], [6.439, 7.402, 10.916], [5.82, 4.735, 1.718], [2.393, 0.127, 9.712], [3.279, 8.387, 9.984], [7.879, 3.189, 3.54], [8.218, 0.258, 10.366], [9.145, 8.862, 3.98], [2.498, 3.505, 2.651], [9.57, 7.088, 6.398], [4.965, 6.016, 3.844], [5.773, 3.864, 8.056], [8.043, 0.158, 2.962], [10.293, 8.384, 8.909], [2.186, 0.89, 6.563], [4.628, 6.331, 9.072], [2.08, 9.208, 7.856], [10.013, 4.996, 4.244]], "Zr": [[9.129, 6.886, 4.503], [0.76, 0.429, 5.129], [4.114, 4.281, 9.088], [4.078, 1.404, 4.834], [0.05, 8.958, 2.446], [3.232, 7.33, 7.954], [1.149, 9.197, 9.713], [3.316, 10.756, 7.89], [4.188, 3.495, 1.433], [9.674, 3.027, 4.685], [1.446, 1.655, 2.153], [9.764, 3.706, 8.492]]}}, "structure_relaxed_by_dft": {"cubic_cell_side_angstrom": 10.902, "positions_angstrom": {"Ba": [[9.148, 4.513, 0.92], [7.098, 6.286, 7.912]], "Hf": [[5.273, 8.708, 9.982], [6.574, 1.553, 2.912], [3.969, 0.642, 0.101], [8.262, 10.411, 4.898], [3.978, 5.03, 5.459], [9.217, 0.443, 1.276], [6.354, 10.38, 7.441], [6.753, 2.695, 6.706], [1.706, 3.218, 6.949], [6.596, 4.748, 3.738], [0.978, 1.791, 9.77], [0.973, 4.832, 3.201], [5.572, 7.801, 4.894], [6.877, 1.922, 10.205], [3.929, 9.426, 2.572], [5.854, 6.82, 1.75], [9.034, 9.937, 8.937], [1.839, 7.807, 4.726], [10.849, 6.621, 7.811], [2.359, 6.689, 0.333]], "O": [[1.551, 6.757, 9.266], [4.982, 0.165, 3.499], [4.581, 6.754, 6.366], [3.044, 4.933, 7.361], [10.804, 10.838, 9.36], [5.052, 0.024, 9.326], [6.634, 9.34, 5.676], [0.716, 9.399, 5.254], [2.803, 10.877, 1.594], [8.046, 3.362, 9.651], [2.647, 2.686, 8.702], [0.655, 2.747, 5.241], [5.878, 4.145, 5.555], [3.876, 7.392, 1.529], [4.673, 9.035, 7.783], [8.504, 10.356, 7.069], [0.16, 2.141, 7.915], [9.419, 5.648, 8.904], [10.865, 3.489, 10.112], [8.596, 3.418, 6.556], [5.326, 1.587, 1.297], [3.313, 3.134, 5.612], [4.809, 0.671, 6.626], [0.314, 4.672, 7.282], [4.933, 2.78, 10.286], [7.811, 2.05, 1.19], [1.608, 7.082, 6.604], [6.895, 1.253, 5.19], [0.189, 7.134, 3.582], [0.047, 1.286, 0.652], [9.594, 9.445, 0.996], [7.17, 6.431, 5.148], [3.736, 8.666, 4.649], [2.558, 2.195, 0.457], [0.045, 0.065, 2.89], [9.677, 0.943, 5.115], [2.331, 5.711, 4.425], [6.99, 1.316, 8.179], [10.771, 3.032, 2.772], [7.736, 6.166, 2.702], [5.069, 2.915, 3.483], [4.964, 9.802, 0.736], [2.324, 0.928, 3.919], [3.435, 4.902, 0.114], [7.074, 9.084, 8.878], [1.009, 5.643, 1.434], [5.842, 8.417, 2.99], [2.007, 8.839, 2.926], [1.04, 8.301, 0.62], [6.441, 7.373, 10.9], [5.819, 4.725, 1.71], [2.386, 0.121, 9.697], [3.245, 8.374, 9.972], [7.862, 3.174, 3.557], [8.202, 0.283, 10.356], [9.134, 8.842, 3.965], [2.489, 3.49, 2.65], [9.516, 7.061, 6.391], [4.951, 6.001, 3.827], [5.772, 3.872, 8.055], [8.018, 0.139, 2.962], [10.28, 8.368, 8.885], [2.214, 0.886, 6.514], [4.635, 6.363, 9.07], [2.069, 9.202, 7.838], [9.998, 4.984, 4.253]], "Zr": [[9.098, 6.865, 4.478], [0.75, 0.42, 5.12], [4.108, 4.275, 9.071], [4.036, 1.398, 4.836], [0.035, 8.934, 2.423], [3.216, 7.324, 7.929], [1.148, 9.184, 9.697], [3.317, 10.75, 7.879], [4.181, 3.477, 1.426], [9.645, 3.018, 4.686], [1.437, 1.649, 2.137], [9.748, 3.698, 8.467]]}}, "run_times": ["melt and quench on the learned potential PET-MAD-S 1.6 (with VASP's single points, to correct its pressure), 6 runs (100 atoms): 5,868 to 10,752 s each on 4 vCPUs (AMD EPYC).", "r²SCAN+rVV10 relaxation in VASP, 6 runs (100 atoms): 327 to 1,220 s each on 16 vCPUs (AMD EPYC, Intel Xeon).", "r²SCAN response to a field in VASP, 4 runs (100 atoms): 2,246 to 3,291 s each on 16 vCPUs (AMD EPYC).", "r²SCAN+rVV10 force constants in VASP, 4 runs (100 atoms): 708 to 1,133 s each on 16 vCPUs (AMD EPYC).", "r²SCAN+rVV10 elastic constants in VASP, 6 runs (100 atoms): 1,018 to 1,531 s each on 16 vCPUs (AMD EPYC, Intel Xeon).", "HSE06 levels in VASP, 4 runs (100 atoms): 276 to 477 s each on 16 vCPUs (AMD EPYC).", "r²SCAN optical spectrum in VASP, 4 runs (100 atoms): 718 to 1,549 s each on 16 vCPUs (AMD EPYC, Intel Xeon)."]}